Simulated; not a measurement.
{"formula": "FeSi4P4", "space_group": "P1", "property": "point defect", "of": {"defect": "N on P's site", "site": ["P", "1a", 0.7637, 0.6423, 0.5646]}, "method": {"name": "r²SCAN supercell at one k-point, searched from several starting structures in PBEsol, corrected for its size, and set against HSE06's band edges", "program": "VASP 6.6.1, with our DFT code for the band edges and the permittivity, and pydefect 0.10.1 for the correction"}, "notes": ["N₂ is taken as no richer than at 1000 K and 1 bar, and all else is at 0 K.", "The remaining notes are on the crystal's structure and ground state.", "The gap in r²SCAN is typically 20 to 30% too narrow, by our tests."], "caution": "Some of these results are doubtful; see the notes after them.", "values": {"host_band_gap_eV": 1.87, "stable_charges": [0], "transition_levels": [], "formation_energy_with_fermi_level_at_valence_band_top_eV": {"0": 2.01, "-1": 4.04, "-2": 5.97}, "formation_energy_with_fermi_level_in_mid_gap_eV": 2.01, "growth_for_these_energies": {"favours_the_defect": "most", "chemical_potentials_from_elements_at_0_K_eV": {"N": -2.17, "P": -0.33}, "in_equilibrium_with": ["solid FeP₂ from the Materials Project", "solid FeSi₂ from the Materials Project", "solid Si₃N₄ from the Materials Project"]}}, "structure": {"cell": {"a": 4.873, "b": 5.545, "c": 6.06, "alpha": 85.34, "beta": 68.37, "gamma": 70.39}, "sites": [["Fe", "1a", 0, 0, 0], ["Si", "1a", 0.2385, 0.3382, 0.431], ["Si", "1a", 0.3458, 0.5999, 0.8853], ["Si", "1a", 0.681, 0.7771, 0.2165], ["Si", "1a", 0.8473, 0.9715, 0.6973], ["P", "1a", 0.1568, 0.0112, 0.3092], ["P", "1a", 0.3296, 0.2194, 0.7686], ["P", "1a", 0.6341, 0.3998, 0.1177], ["P", "1a", 0.7637, 0.6423, 0.5646]], "relaxed_in": "r²SCAN", "starting_structure": "a calculated one from the Materials Project"}, "ground_state": {"method": "r²SCAN", "program": "our DFT code", "energy_above_hull_meV_per_atom": 0, "magnetic_order": "none"}, "notes_on_the_results": {"notes": ["Charges from +2 to −2 were calculated, in a supercell of 63 atoms whose images lie 9.5 Å apart. There, at one mean-value k-point, away from Γ, VASP relaxed 20 defect structures with PBEsol, and then, with r²SCAN, the best at each charge that the defect held. A relaxation stops, often at its first step in the second functional, once it is predicted to gain under 4 meV more in the first or 8 meV in the second, and that gain is counted. One that runs out of steps may have up to 50 meV left. The size correction (after Kumagai and Oba) uses a static permittivity of 16.7 to 20.0 by axis. Of three sites it is on the one that is lowest at a charge of 0, by 0.39 and 0.61 eV in PBEsol. Its other charges were started only there, and on another site its levels may differ. Of the four sites that P has, only three were calculated.", "Aligned by the mean electrostatic potential, HSE06's valence-band top lies 0.57 eV below r²SCAN's, and its conduction-band bottom 0.01 eV above r²SCAN's, whose gap is 1.29 eV with the supercell's settings. Unless it is said below, a deep level stays put while those edges move, so its depth changes by that edge's shift.", "The defect is neutral at every Fermi level, with no level in the gap. No negative state was found to be stable in the gap (though the crossing (0/−1) lies only 0.16 eV inside the conduction band).", "At a charge of 0, it has 4 Si at 1.89 to 2.07 Å, where P had 4 Si at 2.25 to 2.31 Å.", "At a charge of −2 it or the atoms near it can rearrange, but the best such structure that was found misses being stable by 0.22 eV where it comes nearest: it has 3 Si at 1.79 to 1.83 Å, where P had 4 Si at 2.25 to 2.31 Å (of which 1 Si is now 2.80 Å away), and lies 0.6 Å off the site, and one Si atom has moved 0.7 Å towards the defect's site.", "With the Fermi level at the valence-band top, the formation energy is 3.85 eV at a charge of +2. By these runs that charge is never stable, and in a larger cell the defect may not keep it.", "At a charge of −1, where it isn't stable, the last carriers may be the band's own, which only so small a cell holds near the defect. An electron that might trap itself beside it wasn't sought. Only the nearest neighbours are listed, so longer bonds may be left out. HSE06 may make the gap of a non-magnetic compound of Fe far too wide, as it does pyrite's by over 1 eV, so levels may lie nearer one edge or both than is given. The edges' error also passes into the formation energies of charged states, and of those with a shallow or localised carrier."], "on_the_method": {"known_error": "This sort of defect wasn't checked systematically, but donors' levels deeper than 0.1 eV were 0.4 eV from measured ones on average, and anion vacancies' 0.6 eV; formation energies were 0.5 eV off for Schottky and Frenkel pairs, nearly all in halides, and a like calculation of neutral oxygen vacancies was 0.8 eV off."}}, "run_times": {"this_property": ["Our DFT code, r²SCAN single point (9 atoms, 75 k-points): 10 s on 4 vCPUs (Intel Xeon 6975P-C).", "Our DFT code, HSE06 single point with band energies (9 atoms, 120 k-points, bands at 8 k-points): 3.6 min on 16 vCPUs (AMD EPYC).", "Our DFT code, r²SCAN single point with band energies (9 atoms, 150 k-points, bands at 4 k-points): 14 s on 4 vCPUs (Intel Xeon 6975P-C).", "Our DFT code, r²SCAN DFPT Γ-point phonons, permittivity and Born charges with their ground state (9 atoms, 120 k-points, further k-points of its own for the field's response): 60 s on 16 vCPUs (AMD EPYC).", "pydefect, finite-size charge corrections, 17 runs: 1 s each on 4 vCPUs (AMD EPYC), summing to 17 s.", "Its runs, timed or not, include those on the perfect crystal, and any on an element, but not those behind its hull of competing phases."]}}